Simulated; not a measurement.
{"formula": "BaY2Te4", "space_group": "Pnma", "property": "point defect", "of": {"defect": "Zr on Y's site", "site": ["Y", "4c", 0.0815, 0.25, 0.9036]}, "method": {"name": "DD-RSH-CAM supercell at one k-point, with the atoms held where r²SCAN+rVV10 left them after a search in PBEsol, and corrected for its size", "program": "VASP 6.6.1, with our DFT code for the band gap and the permittivities, and pydefect 0.10.1 for the correction", "known_error": "Seventeen donors' levels were 0.19 eV from measured ones on average, but the six deeper than 0.1 eV were 0.4 off and the worst 1.7."}, "notes": ["Charges from +1 to −1 were calculated, in a supercell of 84 atoms whose images lie 13.4 Å apart. There, at one mean-value k-point, away from Γ, VASP relaxed twelve defect structures with PBEsol, and then, with r²SCAN+rVV10, the best at each charge that the defect held. A relaxation stops, often at its first step in the second functional, once it is predicted to gain under 4 meV more in the first or 8 meV in the second, and that gain is counted. One that runs out of steps may have up to 50 meV left. The size correction (after Kumagai and Oba) uses a static permittivity of 14.2 to 15.8 by axis. Of two sites it is on the one that is lowest at a charge of +1, by 0.11 eV in PBEsol. Its other charges were started only there, and on another site its levels may differ.", "Where Zr has a partly filled d or f shell, its levels are less sure, since its structures and spins come from semilocal functionals, and a hybrid too can misplace such a shell.", "Only the nearest neighbours are listed, so longer bonds may be left out.", "The remaining notes are on the crystal's structure and ground state.", "Without spin–orbit coupling, a narrow gap in r²SCAN+rVV10 of a compound of Sb, Te, Hg or Tl can be too wide as well as too narrow.", "With spin–orbit coupling a gap in r²SCAN+rVV10 is usually too narrow, so it needn't be nearer the real one than the gap without."], "caution": "The crystal's structure or ground state is in some doubt; see the notes after the results.", "values": {"host_band_gap_eV": 1.59, "stable_charges": [1, 0], "further_charges_may_be_stable": true, "transition_levels": [{"charges": "+1/0", "above_valence_band_eV": 1.23, "below_conduction_band_eV": 0.36}]}, "structure": {"cell": {"a": 13.708, "b": 4.458, "c": 16.193}, "sites": [["Ba", "4c", 0.2385, 0.25, 0.1695], ["Y", "4c", 0.059, 0.25, 0.3906], ["Y", "4c", 0.0815, 0.25, 0.9036], ["Te", "4c", 0.0914, 0.25, 0.5765], ["Te", "4c", 0.2956, 0.25, 0.8387], ["Te", "4c", 0.3723, 0.25, 0.5292], ["Te", "4c", 0.4726, 0.25, 0.284]], "relaxed_in": "r²SCAN+rVV10", "starting_structure": "a measured one from the Crystallography Open Database"}, "ground_state": {"method": "r²SCAN+rVV10", "program": "our DFT code", "energy_above_hull_meV_per_atom": 0, "magnetic_order": "none"}, "notes_on_the_results": {"notes": ["VASP then ran DD-RSH-CAM on four of the defect's structures and on the perfect cell, with the atoms held. Those are the states that were stable in r²SCAN or might become so, with any other spin that lay lowest in PBEsol but that neither of the two could hold, and the hybrid hasn't tested any other charge. The valence-band top is the perfect cell's highest level, moved by r²SCAN's step from its k-point to the true top, and the gap of 1.6 eV is DD-RSH-CAM's by our DFT code. These values leave out spin–orbit coupling, which narrows the ground state's gap by 0.20 eV. DD-RSH-CAM's share of exact exchange falls from 100% at short range to 13% at long range, which is the inverse of the crystal's electronic permittivity, and is half way between at 0.4 Å.", "As the Fermi level rises through the gap, the defect's charge goes from +1 to 0. (+1/0) lies 1.23 eV above the valence-band top and 0.36 eV below the conduction-band bottom. No negative state was found to be stable in the gap (but no starting structure put a second electron into the first one's distortion).", "Counting from the valence-band top, the study from r²SCAN+rVV10's energies, in HSE06's gap of 1.4 eV, has (+1/0) at 1.10 eV. That puts (+1/0) 0.31 eV below HSE06's conduction-band bottom. That study's energy at a charge of 0 isn't plain r²SCAN's, whose self-interaction tends to spread a carrier. The trapped electron's energy is taken from its orbital, as calculated in the same structure without that carrier.", "At a charge of +1, it has 6 Te at 2.89 to 3.01 Å, where Y had 6 Te at 3.04 to 3.12 Å. At a charge of 0, with one unpaired electron and 81% of the atoms' spin on one Zr, it has 6 Te at 2.94 to 3.03 Å, where Y had 6 Te at 3.04 to 3.12 Å.", "With self-interaction taken out, the study in r²SCAN traps an electron 0.31 eV from the conduction-band bottom, at a charge of 0. Methods can differ by half an eV or more on such a carrier, even on one structure.", "The remaining notes are on the crystal's structure and ground state.", "The ground state's band edges weren't searched for again with spin–orbit coupling, so its gap with that may be too wide."]}, "run_times": {"this_property": ["Our DFT code, r²SCAN DFPT permittivity and Born charges with their ground state (28 atoms, 24 k-points, further k-points of its own for the field's response): 2.7 min on 16 vCPUs (AMD EPYC).", "Our DFT code, RPA@r²SCAN dielectric matrix at one q-point with its ground state (28 atoms, 2 k-points, 4,128 empty bands, 100 eV screening cutoff): 8.7 min on 16 vCPUs (AMD EPYC).", "Our DFT code, DD-RSH-CAM single point (28 atoms, 6 k-points): 3.1 min on 32 vCPUs (AMD EPYC).", "Our DFT code, DD-RSH-CAM's screened stand-in single point with band energies (28 atoms, 6 k-points, bands at 2 k-points): 2.9 min on 32 vCPUs (AMD EPYC).", "Our DFT code, r²SCAN single point (28 atoms, 12 k-points): 37 s on 4 vCPUs (AMD EPYC).", "Our DFT code, r²SCAN single point (28 atoms, 60 k-points): 29 s on 16 vCPUs (AMD EPYC).", "Our DFT code, r²SCAN single point with band energies, 2 runs (28 atoms, 12 k-points): 16 s (bands at 7 k-points) and 62 s (bands at 76 k-points) on 16 vCPUs (AMD EPYC).", "Our DFT code, HSE06 single point with band energies (28 atoms, 6 k-points, bands at 2 k-points): 6.2 min on 32 vCPUs (Intel Xeon).", "Our DFT code, r²SCAN single point with band energies (28 atoms, 24 k-points, bands at 4 k-points): 62 s on 4 vCPUs (Intel Xeon Platinum 8259CL).", "Our DFT code, r²SCAN DFPT Γ-point phonons, permittivity and Born charges with their ground state (28 atoms, 24 k-points, further k-points of its own for the field's response): 13 s on one H100 GPU.", "pydefect, finite-size charge corrections, 21 runs: 2 to 6 s each on 4 vCPUs (AMD EPYC), summing to 72 s.", "Its runs, timed or not, include those on the perfect crystal, and the semilocal search for the defect's structures."]}}